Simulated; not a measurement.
{"formula": "Sc2SiS", "space_group": "Cmcm", "property": "phonon-limited electrical resistivity", "method": {"name": "Harmonic phonons and their coupling to the electrons by linear response in r²SCAN, without spin–orbit coupling, and then the Boltzmann equation, whose result our own script scales to the converged plasma energy", "program": "dft", "known_error": "In our tests it gave 0.35 to 1.6 times the measured resistivities of 37 compounds, and typically 0.85 times."}, "notes": ["The mesh of phonons stands for a supercell 11 Å wide. The electrons' smearing of 0.4 eV, with which the phonons were calculated, can hide a weak charge-density wave. For the sums over the Fermi surface, the phonons and their coupling were interpolated onto a much denser mesh.", "The resistivity that is given without an axis is the inverse of the conductivity's mean over directions, the mean free path is a mean too, and the plasma energy a root mean square.", "In our tests on 20 superconductors, λ in r²SCAN was typically 1.5 times the value inferred from experiment."], "caution": "Some of these results are doubtful; see the notes after them.", "values": {"resistivity_300K_microohm_cm": 39, "resistivity_by_axis_300K_microohm_cm": {"a": 48, "b": 49, "c": 28}, "resistivity_rise_300K_percent_per_K": 0.39, "resistivity_77K_microohm_cm": 4.1, "resistivity_of_8nm_wire_along_best_of_three_axes_300K_microohm_cm": 42, "current_weighted_mean_free_path_300K_nm": 6.0, "drude_lifetime_300K_fs": 14, "electronic_thermal_conductivity_by_wiedemann_franz_300K_W_per_m_K": 19, "plasma_energy_eV": 3.0, "plasma_energy_by_axis_eV": {"a": 2.8, "b": 2.7, "c": 3.5}, "root_mean_square_fermi_speed_1e6_m_per_s": 0.38, "states_of_both_spins_at_fermi_level_per_eV_per_atom": 0.43, "electron_phonon_coupling_lambda": 0.31, "transport_electron_phonon_coupling": 0.33, "phonon_energy_below_which_half_of_the_transport_coupling_lies_meV": 23, "phonon_energy_below_which_half_of_the_resistivity_at_77K_lies_meV": 20}, "structure": {"cell": {"a": 3.81, "b": 20.342, "c": 3.697}, "sites": [["Sc", "4c", 0, 0.0663, 0.25], ["Sc", "4c", 0, 0.3228, 0.25], ["Si", "4c", 0, 0.4586, 0.25], ["S", "4c", 0, 0.1918, 0.25]], "relaxed_in": "r²SCAN", "starting_structure": "a calculated one from the Alexandria database"}, "ground_state": {"method": "r²SCAN", "program": "dft", "energy_above_hull_meV_per_atom": 0, "magnetic_order": "none"}, "notes_on_the_results": {"notes": ["In μΩ cm, the resistivity is 1207 times the transport coupling, λ_tr, over the square of the plasma energy in eV, times 0.92 for how fully 300 K excites the phonons, and times 0.99 for the rest: the current favours the states that scatter least, and the bands change within kT of the Fermi level. The rise with temperature and the value at 77 K are by Ziman's formula, which at 77 K lay 10 to 80% above the full Boltzmann equation in our tests.", "The wire is a square one along c, the best of three directions at right angles, whose walls scatter every electron diffusely. Wires in other directions may differ: in our two tests on cubic metals, they gave up to 7% more in NiAl, and about twice as much in ReO₃.", "The mean free path isn't scaled to the converged plasma energy, and its convergence with the mesh for the Fermi surface wasn't checked. With an eighth of the points on the mesh for the Fermi surface, the resistivity comes out within 1%, and the wire's differs by under 1%. The full mesh's density of states is within 3% of the converged one. The phonons' own mesh wasn't refined. The phonons were calculated directly at none of the wavevectors that would double the primitive cell, so an instability there could be missed."]}, "run_times": {"this_property": ["r²SCAN single point, 2 runs (8 atoms): 4 s (60 k-points) and 15 s (640 k-points) on 4 vCPUs (Intel Xeon 6975P-C).", "r²SCAN relaxation (8 atoms, 288 k-points, 2 steps): 21 s on 4 vCPUs (Intel Xeon Platinum 8259CL).", "r²SCAN DFPT electron–phonon coupling with its ground state, Boltzmann resistivity and Eliashberg equations (8 atoms, 243 k-points, 9-point q-mesh, 4,608-point fine k- and q-mesh): 35 min on 60 vCPUs (Intel Xeon).", "Together these used 35 vCPU-hours."]}}